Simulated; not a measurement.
{"formula": "MgP2O6", "space_group": "C2/c", "property": "point defect", "of": {"defect": "Cu on Mg's site", "site": ["Mg", "4c", 0.25, 0.25, 0]}, "method": {"name": "r²SCAN supercell at one k-point, searched from several starting structures in PBEsol, relaxed in VASP, given its energies by single points in our DFT code, corrected for its size, and set against HSE06's band edges", "program": "VASP 6.6.1 for the supercells' structures, with our DFT code for their energies, our DFT code for the band edges and the permittivity, and pydefect 0.10.1 for the correction", "known_error": "Twenty-nine levels of Ti to Cu, nearly all in tetrahedral semiconductors, were 0.2 eV from measured ones on average, but both in gaps of over 3.5 eV were 0.8 too high; formation energies were 0.5 eV off for Schottky and Frenkel pairs, nearly all in halides, and a like calculation of neutral oxygen vacancies was 0.8 eV off. All those tests but the oxygen vacancies' had VASP's energies for the supercells, and not our DFT code's. The cells weren't relaxed again in our DFT code, which would usually change the energies only slightly. A capture's relaxation and emission peak are more sensitive to that."}, "notes": ["Where Cu has a partly filled d or f shell, its levels are less sure, since r²SCAN misplaces such a shell.", "Each charge's spin was chosen at a k-point that splits degenerate levels, and in PBEsol unless another came close there, so a higher one may be the true one. Only the nearest neighbours are listed, so longer bonds may be left out. HSE06 often makes so wide a gap too narrow, by a few tenths of an eV or, in the widest, by over 2 eV, so levels may lie further from one edge or both than is given, and one just inside the true gap may be missed. The edges' error also passes into the formation energies of charged states, and of those with a shallow or localised carrier.", "The remaining notes are on the crystal's structure and ground state.", "The gap in r²SCAN is typically 20 to 30% too narrow, by our tests."], "caution": "Some of these results are doubtful; see the notes after them.", "values": {"host_band_gap_eV": 7.74, "stable_charges": [1, 0, -1], "transition_levels": [{"charges": "+1/0", "above_valence_band_eV": 1.46, "below_conduction_band_eV": 6.28}, {"charges": "0/-1", "above_valence_band_eV": 4.7, "below_conduction_band_eV": 3.04}], "formation_energy_with_fermi_level_at_valence_band_top_eV": {"+1": -1.33, "0": 0.14, "-1": 4.83}, "formation_energy_with_fermi_level_in_mid_gap_eV": 0.14, "growth_for_these_energies": {"favours_the_defect": "most", "chemical_potentials_from_elements_at_0_K_eV": {"Cu": -1.07, "Mg": -6.64}, "in_equilibrium_with": ["solid CuP₂O₆ from the Materials Project"]}, "unpaired_electrons": {"+1": 2, "0": 1, "-1": 0}, "capture_of_a_carrier": {"charge_before": -1, "captures": "hole", "zero_phonon_line_eV": 4.7, "relaxation_energy_eV": 1.04, "mean_phonon_energy_meV": 87, "huang_rhys_factor": 11.9, "classical_barrier_to_nonradiative_capture_eV": 3.22, "emission_peak_if_radiative_eV": 3.66, "emission_width_at_300_K_eV": 0.73}}, "structure": {"cell": {"a": 11.749, "b": 8.261, "c": 9.982, "beta": 119.04}, "sites": [["Mg", "4c", 0.25, 0.25, 0], ["Mg", "4e", 0, 0.5526, 0.25], ["P", "8f", 0.0088, 0.2383, 0.4768], ["P", "8f", 0.1972, 0.0096, 0.6967], ["O", "8f", 0.0289, 0.3809, 0.4033], ["O", "8f", 0.0493, 0.2588, 0.9185], ["O", "8f", 0.0759, 0.1072, 0.1517], ["O", "8f", 0.1444, 0.146, 0.5665], ["O", "8f", 0.2016, 0.4191, 0.8246], ["O", "8f", 0.2333, 0.0795, 0.8474]], "relaxed_in": "r²SCAN", "starting_structure": "a calculated one from the Materials Project"}, "ground_state": {"method": "r²SCAN", "program": "our DFT code", "energy_above_hull_meV_per_atom": 0, "magnetic_order": "none"}, "notes_on_the_results": {"notes": ["Charges from +1 to −3 were calculated, in a supercell of 108 atoms whose images lie 10.0 Å apart. There, at one mean-value k-point, away from Γ, VASP relaxed 18 defect structures with PBEsol, and then, with r²SCAN, the best at each charge that the defect held. A relaxation stops, often at its first step in the second functional, once it is predicted to gain under 4 meV more in the first or 8 meV in the second, and that gain is counted. One that runs out of steps may have up to 50 meV left. The size correction (after Kumagai and Oba) uses a static permittivity of 4.6 to 6.0 by axis. Of two sites it is on the one that is lowest at a charge of −1, by 0.19 eV in PBEsol. Its other charges were started only there, and on another site its levels may differ.", "Aligned by the mean electrostatic potential, HSE06's valence-band top lies 0.87 eV below r²SCAN's, and its conduction-band bottom 0.35 eV above r²SCAN's, whose gap is 6.52 eV with the supercell's settings. Unless it is said below, a deep level stays put while those edges move, so its depth changes by that edge's shift.", "The formation energies and levels are from single points in our DFT code with r²SCAN, at the same k-point, on the structures that VASP relaxed: the perfect cell's and the defect's at charges of +1, 0 and −1. The elements' energies are our DFT code's too, as the chemical potentials are. The structures, the spins, the orbitals that decide which states count and the relaxation that follows a capture are VASP's. So are r²SCAN's own gap and band edges above, and the energy by which the perfect crystal traps a carrier, which therefore compares only roughly with the energies here.", "At a charge of −1, it has 6 O at 2.03 to 2.30 Å, where Mg had 6 O at 2.01 to 2.09 Å. At a charge of 0, with one unpaired electron and 79% of the atoms' spin on one Cu, it has 6 O at 1.95 to 2.15 Å, where Mg had 6 O at 2.01 to 2.09 Å. At a charge of +1, with two unpaired electrons and 53% of the atoms' spin on one Cu, it has 6 O at 1.98 to 2.04 Å, where Mg had 6 O at 2.01 to 2.09 Å.", "At a charge of −1 the defect can capture a hole from the valence-band top, which frees 4.70 eV. The atoms then move, by 2.2 amu^½ Å in mass-weighted distance, and give 1.04 eV to phonons, so the emission peaks at 3.66 eV. Of that relaxation, 0.38 eV is the correction for the cell's size, mostly for the ions' polarisation beyond it. The motion and its forces are only those within the cell. By the forces that set off that motion, the phonons' mean energy is 87 meV, and so the Huang–Rhys factor is 12. That makes the band 0.71 eV wide at half its height in the cold, and 0.73 eV at 300 K. The two states' parabolas cross 3.2 eV up, which is the classical barrier to capture without light. Any error in HSE06's gap passes into these energies. Stiff modes rule the phonons' mean energy, so the Huang–Rhys factor is a lower bound. This isn't the light of a transition within Cu's own d or f shells, which wasn't calculated. The hole is taken from its band's edge, though by this method it first traps itself in this crystal, by 1.04 eV, which would lower the zero-phonon line by as much. In our tests in GaN, this method's emission peaks were 0.15 to 0.9 eV too low.", "O₂ is taken as no richer than at 1000 K and 1 bar, and all else is at 0 K. With the Fermi level less than 1.33 eV above the valence-band top, or less than 2.91 eV below the conduction-band bottom, its energy is below zero, so it would form until it had pushed the Fermi level back.", "Another form of this crystal is 2 meV per atom lower, so this one may be unstable to a distortion that this supercell can't hold."]}, "run_times": {"this_property": ["Our DFT code, r²SCAN single point, 5 runs: from 29 s (108 atoms, 1 k-point, charged cell) to 73 s (108 atoms, 1 k-point) on 4 vCPUs, summing to 4.0 min.", "Our DFT code, HSE06 single point with band energies (36 atoms, 16 k-points, bands at 1 k-point): 1.8 min on 16 vCPUs (AMD EPYC).", "Our DFT code, r²SCAN single point with band energies (36 atoms, 48 k-points, bands at 4 k-points): 10 s on 16 vCPUs (AMD EPYC).", "Our DFT code, r²SCAN DFPT Γ-point phonons, permittivity and Born charges with their ground state (36 atoms, 30 k-points, further k-points of its own for the field's response): 94 s on 16 vCPUs (AMD EPYC).", "pydefect, finite-size charge corrections, 18 runs: 2 to 3 s each on 4 vCPUs, summing to 46 s.", "Its runs, timed or not, include those on the perfect crystal, and any on an element, but not those behind its hull of competing phases."]}}